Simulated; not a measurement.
{"formula": "Ca2NiZn7", "space_group": "P-4m2", "property": "plasma frequency and Fermi velocity", "method": {"name": "r²SCAN", "program": "The DFT code and BoltzTraP2 26.3.1", "known_error": "In our tests on 28 metals, its plasma frequencies missed the measured ones by 13% in the median and were mostly too high, most of all in the magnets Fe and FeSn, at 1.7 and 2.6 times the measured."}, "notes": ["BoltzTraP2 interpolated the bands from 1887 irreducible k-points. The sums over the Fermi surface are at 300 K, without spin–orbit coupling. The plasma frequency is Drude's, unscreened. All electrons are taken to have one mean free path λ, which isn't calculated. Correlations that make electrons heavier are left out."], "structure": {"cell": {"a": 4.043, "c": 10.911}, "sites": [["Ca", "2g", 0, 0.5, 0.2449], ["Ni", "1a", 0, 0, 0], ["Zn", "1b", 0.5, 0.5, 0], ["Zn", "1c", 0.5, 0.5, 0.5], ["Zn", "1d", 0, 0, 0.5], ["Zn", "2g", 0, 0.5, 0.6426], ["Zn", "2g", 0, 0.5, 0.872]], "relaxed_in": "r²SCAN", "starting_structure": "a calculated one from the Alexandria database"}, "values": {"plasma_frequency_eV": 5.78, "rms_fermi_velocity_1e5_m_per_s": 7.17, "resistivity_times_mean_free_path_1e-16_ohm_m2": 11.3, "lowest_plasma_frequency_eV": 3.66, "highest_plasma_frequency_eV": 6.59, "resistivity_times_mean_free_path_along_best_axis_1e-16_ohm_m2": 8.91, "resistivity_times_mean_free_path_along_worst_axis_1e-16_ohm_m2": 25.1}, "ground_state": {"method": "r²SCAN", "program": "dft", "energy_above_hull_meV_per_atom": 80, "magnetic_order": "none"}, "notes_on_the_results": {"notes": ["The plasma frequency is 6.59 eV in the ab plane and 3.66 along c, with a root mean square of 5.78. On their own k-mesh, these sums have 0.44 states per eV and atom at the Fermi level.", "The resistivity times λ is 8.91 × 10⁻¹⁶ Ω m² in the ab plane and 25.1 along c, with a harmonic mean of 11.3."]}, "run_times": {"this_property": ["r²SCAN single point with band energies (10 atoms, 256 k-points, bands at 50 k-points): 26 s on 4 vCPUs (AMD EPYC).", "r²SCAN single point with band energies, 8 runs (10 atoms, 256 k-points): from 14 s (bands at 288 k-points) to 2.7 min (bands at 1,887 k-points) on 16 vCPUs, summing to 5.9 min.", "BoltzTraP2, band interpolation and Boltzmann transport, 5 runs (10 atoms, 10 bands): from 12 s (50 irreducible k-points) to 52 s (1,887 irreducible k-points) on 4 vCPUs (AMD EPYC), summing to 1.9 min.", "Together these used 1.7 vCPU-hours."]}}